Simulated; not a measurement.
{"formula": "Np2TcIr3P4", "space_group": "P-4m2", "property": "magnetic ground state among collinear orders", "method": {"name": "r²SCAN", "program": "dft", "known_error": "On compounds of Ce, Yb and the actinides in our tests, it told rightly whether a magnet has a net moment or is an antiferromagnet in 29 of 41, and gave moments to 30 of 43 that have no magnetic order."}, "notes": ["The moments are spins alone, and a site's is that within a sphere whose radius is about 0.4 of its atom's shortest bond.", "The values with spin–orbit coupling rest on a further run, with no atom moved and the spins started along c. All the others leave it out. A small change in an actinide's spin doesn't show that the coupling matters little.", "A partly filled 5f shell has several states in r²SCAN, and a calculation can end in one that is up to 0.1 eV per atom above the lowest, with another gap and another ranking of the magnetic orders. In our tests, r²SCAN's volumes for metals with moments on uranium, plutonium or americium ran from 6% too small to 15% too large.", "The moments on neptunium are the spins alone, without the orbital moment, which opposes the spin and is usually as large or larger. The real moments on neptunium, and their order, may be quite different, and in many such metals they vanish.", "The fillings of the 5f orbitals in these states weren't compared, so some of the difference between them may not be a coupling of the spins.", "DFT can miss strong correlation in the 5f bands of neptunium, so the real states at the Fermi level may be quite different.", "r²SCAN can give a metal moments that are too large, or that the real one lacks, and can choose the wrong order."], "caution": "Some of these results are doubtful; see the notes after them.", "structure": {"cell": {"a": 4.193, "c": 9.348}, "sites": [["Np", "2g", 0, 0.5, 0.2607], ["Tc", "1a", 0, 0, 0], ["Ir", "1b", 0.5, 0.5, 0], ["Ir", "2g", 0, 0.5, 0.6138], ["P", "1c", 0.5, 0.5, 0.5], ["P", "1d", 0, 0, 0.5], ["P", "2g", 0, 0.5, 0.8708]], "relaxed_in": "r²SCAN", "starting_structure": "a calculated one from the Alexandria database"}, "values": {"magnetic_order": "antiferromagnetic", "kind_of_order_is_decided_in_this_method": true, "net_moment_μB_per_formula_unit": 0.0, "site_moments_μB": {"Np": [3.59, -3.59], "Tc": [0.09, -0.09]}, "with_spin_orbit": {"sizes_of_spin_moments_μB": {"Np": 3.39}}, "without_it_on_the_same_k_points": {"sizes_of_spin_moments_μB": {"Np": 3.58}}, "list_of_orders_from_another_structure_or_filling": [{"order": "the ground state's order (spins opposed in half of the Np–Np pairs at 4.19 Å, half at 5.36 Å and half at 5.69 Å)", "energy_meV_per_magnetic_atom": -103}, {"order": "spins opposed in all of the Np–Np pairs at 4.19 Å, half at 5.36 Å and half at 5.69 Å", "energy_meV_per_magnetic_atom": -28}, {"order": "spins opposed in none of the Np–Np pairs at 4.19 Å, all at 5.36 Å and all at 5.69 Å", "energy_meV_per_magnetic_atom": -27}, {"order": "spins opposed in none of the Np–Np pairs at 4.19 Å, none at 5.36 Å and all at 5.69 Å", "energy_meV_per_magnetic_atom": -11.7}, {"order": "parallel spins", "energy_meV_per_magnetic_atom": 0}]}, "ground_state": {"method": "r²SCAN", "program": "dft", "energy_above_hull_meV_per_atom": 0}, "notes_on_the_results": {"notes": ["By their coarse meshes of k-points, the list's energies can be several meV off.", "The runs in the list of orders had another structure, spin state or filling of the orbitals than the ground state, so their energies don't measure the coupling of its spins.", "Spins are opposed in half of the Np–Np pairs at 4.19 Å and in half at 5.37 Å. The spins form (100) layers 2.1 Å apart, two up and two down.", "This is the lowest state found from eight collinear starts. The list's distances and energies, per Np, are from rougher runs with fewer k-points, on the structure to which parallel spins first relaxed. With the two compared states relaxed and with the full k-points, this state lies 58 meV per Np below parallel spins. The list leaves out further states, from −27 up.", "Parallel spins gain 45 meV per Np by a distortion that changes the crystal's symmetry, to which an opposed order led, and the comparison allows for that. Much of that gain may come from another filling of the f orbitals, and not from the atoms' moves.", "In its magnetic order, a distortion strains the crystal by up to 0.3% and shifts atoms by up to 0.02 Å, which is averaged out in the structure that is given."]}}